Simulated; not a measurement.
{"material": "amorphous Ge₃₆As₂₇P₇Te₃₀", "nominal_atomic_percent": {"As": 27.0, "Ge": 36.0, "P": 7.0, "Te": 30.0}, "how_its_cells_were_made": "A learned potential (a NEP) cooled 6 melts of about 100 atoms (starting temperature 1200 K) at 0.7 K/ps, under 0.3 GPa, and another, PET-MAD, annealed them. VASP, in r²SCAN+rVV10 without spin, then relaxed each glass's atoms and volume at 0 K. The melts were cooled under a load, which was chosen to bring six trial glasses near their measured densities. So fast a quench leaves more disorder than a real glass has, and the composition may really crystallise or unmix.", "cell": "Number 3 of 6. One cell's values scatter about the glass's.", "atoms_in_the_cell": {"As": 27, "Ge": 36, "P": 7, "Te": 30}, "structure": {"method": "A learned potential's quench, last relaxed in r²SCAN+rVV10 by our DFT code.", "cubic_cell_side_angstrom": 14.08, "positions_angstrom": {"As": [[12.28, 5.96, 8.26], [5.51, 14.02, 12.43], [5.95, 11.42, 9.62], [9.58, 12.39, 9.4], [5.51, 10.13, 3.59], [8.93, 2.08, 10.52], [7.03, 8.25, 2.95], [9.63, 2.02, 2.38], [6.44, 1.27, 3.99], [12.43, 9.57, 7.84], [4.66, 9.99, 5.97], [6.66, 9.32, 7.31], [13.93, 7.08, 9.7], [2.62, 11.07, 11.98], [12.72, 12.74, 5.95], [0.28, 1.83, 0.89], [0.42, 9.11, 6.53], [5.49, 12.27, 0.16], [7.03, 0.19, 7.03], [6.21, 2.81, 14.03], [13.0, 2.54, 6.85], [13.22, 9.38, 10.16], [10.65, 0.62, 9.52], [5.32, 12.56, 7.49], [10.45, 1.67, 0.1], [8.61, 11.91, 2.69], [10.79, 7.37, 5.41]], "Ge": [[5.31, 4.61, 1.45], [10.44, 5.89, 9.84], [14.02, 0.38, 7.36], [11.55, 5.34, 11.94], [8.16, 10.65, 5.8], [12.34, 3.98, 3.59], [3.11, 8.15, 12.92], [7.54, 13.28, 0.97], [8.91, 7.78, 12.82], [7.3, 1.48, 1.75], [13.92, 12.95, 9.4], [1.11, 6.66, 1.74], [4.15, 12.61, 10.86], [13.95, 6.12, 12.03], [4.13, 0.81, 3.43], [10.01, 13.84, 3.41], [1.35, 4.02, 12.26], [5.58, 7.22, 1.2], [7.17, 0.79, 9.4], [8.88, 12.65, 7.07], [12.45, 0.29, 0.5], [13.21, 7.75, 4.96], [5.77, 6.66, 4.35], [5.06, 5.8, 8.13], [1.6, 10.03, 10.0], [11.82, 7.44, 1.1], [4.02, 13.98, 1.17], [2.63, 2.74, 3.82], [10.74, 1.63, 7.23], [2.94, 9.67, 2.91], [13.25, 3.78, 8.97], [2.37, 3.19, 6.32], [1.21, 13.0, 12.53], [1.52, 7.04, 7.71], [8.81, 4.14, 9.17], [3.42, 13.9, 8.81]], "P": [[10.59, 13.79, 5.79], [2.24, 0.77, 6.76], [12.17, 11.87, 8.03], [6.87, 11.91, 4.25], [3.33, 7.96, 1.32], [7.52, 12.86, 10.52], [4.2, 1.57, 13.61]], "Te": [[12.86, 4.06, 0.92], [5.08, 3.25, 6.91], [10.34, 6.13, 3.14], [4.84, 2.05, 9.67], [0.25, 1.58, 3.49], [1.57, 0.98, 10.91], [7.17, 6.8, 6.58], [10.32, 9.8, 4.55], [3.61, 5.48, 12.58], [6.18, 3.98, 3.95], [10.25, 9.44, 0.2], [12.06, 12.66, 2.4], [1.68, 12.92, 1.07], [3.35, 8.22, 9.29], [0.39, 8.38, 13.24], [9.38, 8.22, 10.22], [1.71, 4.11, 9.51], [0.4, 5.51, 4.45], [9.05, 3.52, 6.62], [2.73, 4.18, 1.57], [12.3, 2.91, 11.3], [1.79, 11.66, 7.99], [9.2, 13.65, 13.12], [3.39, 7.8, 5.04], [6.31, 8.2, 12.93], [12.72, 12.61, 12.62], [6.61, 5.11, 10.18], [2.92, 13.17, 4.99], [13.45, 9.02, 2.67], [9.41, 5.27, 13.43]]}}, "density": {"method": "The volume that VASP's r²SCAN+rVV10 gave after the learned potential's quench.", "known_error": "It was about 4% under the measured density in 32 chalcogenide glasses and films.", "g_per_cm3": 5.17}, "thermal_conductivity": {"method": "Calculated by the harmonic theory of Allen and Feldman, in r²SCAN+rVV10 without spin, by our plane-wave PAW DFT code. That relaxed the cell's atoms again at its volume, to 0.003 eV/Å, and found its force constants by perturbation theory, at 300 eV and Γ. They were interpolated to 4×4×4 wavevectors, with the long-ranged forces of the Born charges. A mode's diffusivity sums its couplings to the others by the heat flux, and we gave that sum's delta function a Gaussian's standard deviation of 0.43 meV, which is four spacings of the lower half of the modes. The modes have Bose–Einstein statistics, and the structure is frozen at every temperature. Anharmonicity, the long free paths of sound waves, any electrons' heat and a film's interfaces are left out.", "known_error": "It usually reads low, and it failed its check on changes. For about 35 chalcogenide glasses and films at room temperature, it gave a median of about 0.75 of the measured value, and 0.6 to 1.15 for eight in ten. Most bulk selenides read about 0.7, as did Ge₂Sb₂Te₅, the best-measured film, while one laboratory's films and two Te-rich glasses mostly read high. It followed the changes among bulk Ge–Ga–Se glasses, but among like tellurides it did worse than assuming none. Other temperatures are unchecked, and many such glasses soften or crystallise below 600 K.", "at_300_k_w_per_m_k": 0.155, "along_x_y_and_z_at_300_k_w_per_m_k": [0.173, 0.136, 0.155], "by_temperature_w_per_m_k": {"100 K": 0.14, "150 K": 0.148, "200 K": 0.152, "250 K": 0.154, "300 K": 0.155, "400 K": 0.156, "500 K": 0.156, "600 K": 0.156}}, "dielectric_response": {"method": "Perturbation theory in r²SCAN+rVV10 by our DFT code, on one shifted k-point, with the ions' part from the harmonic modes at Γ. One soft mode can dominate that part in a cell.", "known_error": "These weren't checked against measurements, and defect levels in a quenched cell's gap can inflate them. In 99 chalcogenide cells the electronic constant was a median 6% above that of a method in VASP, and the static one 9%. In this cell, the program warned that the k-points may be too few for this response.", "electronic_dielectric_constant": 18.4, "static_dielectric_constant": 27.4, "mean_born_charges_e": {"As": -0.27, "Ge": 1.66, "P": -1.01, "Te": -1.52}}, "run_times": ["r²SCAN+rVV10 relaxation, perturbation theory with a field and Allen–Feldman sums in our DFT code (100 atoms): 832 s on 16 vCPUs (AMD EPYC)."]}